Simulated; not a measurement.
{"formula": "SiAs4Se8", "space_group": "F-43m", "property": "point defect", "of": {"defect": "interstitial Si"}, "method": {"name": "HSE06 supercell at one k-point, with the atoms held where r²SCAN+rVV10 left them after a search in PBEsol, and corrected for its size", "program": "VASP 6.6.1, with our DFT code for the band gap and the permittivities, our DFT code for the step to the valence-band top, and pydefect 0.10.1 for the correction", "known_error": "This sort of defect wasn't checked systematically, but donors' levels deeper than 0.1 eV were 0.3 eV from measured ones on average, and anion vacancies' 0.5 eV. Any check of this hybrid's levels against measurement, here or in the notes, used r²SCAN's step from the supercell's highest filled level to the valence-band top. None was repeated with the hybrid's own step, which is used here. That step is calculated in our DFT code, and is taken to be the same in VASP."}, "notes": ["Charges from +4 to 0 were calculated, in a supercell of 52 atoms whose images lie 10.9 Å apart. There, at one mean-value k-point, away from Γ, VASP relaxed 19 defect structures with PBEsol, and then, with r²SCAN+rVV10, the best at each charge that the defect held. A relaxation stops, often at its first step in the second functional, once it is predicted to gain under 4 meV more in the first or 8 meV in the second, and that gain is counted. One that runs out of steps may have up to 50 meV left. The size correction (after Kumagai and Oba) uses a static permittivity of 28.", "Only its likeliest places were calculated, so a lower one may have been missed. Only the nearest neighbours are listed, so longer bonds may be left out.", "A shallow level's depth isn't the hybrid's own, since the model takes its mass and permittivity from the study in r²SCAN."], "caution": "Some of these results are doubtful; see the notes after them.", "structure": {"cell": {"a": 10.911}, "sites": [["Si", "4a", 0, 0, 0], ["As", "16e", 0.3853, 0.3853, 0.3853], ["Se", "16e", 0.1207, 0.1207, 0.1207], ["Se", "16e", 0.6193, 0.6193, 0.6193]], "relaxed_in": "r²SCAN+rVV10", "starting_structure": "a calculated one from the Open Quantum Materials Database"}, "values": {"host_band_gap_eV": 1.03, "stable_charges": [4, 2, 1, 0], "further_charges_may_be_stable": true, "transition_levels": [{"charges": "+4/+2", "above_valence_band_eV": 0.55, "below_conduction_band_eV": 0.48}, {"charges": "+2/+1", "above_valence_band_eV": 1.01, "below_conduction_band_eV": 0.02, "kind": "shallow donor"}, {"charges": "+1/0", "above_valence_band_eV": 1.03, "below_conduction_band_eV": 0.0, "kind": "shallow donor"}]}, "ground_state": {"method": "r²SCAN+rVV10", "program": "our DFT code", "energy_above_hull_meV_per_atom": 49, "magnetic_order": "none"}, "notes_on_the_results": {"notes": ["VASP then ran HSE06 on five of the defect's structures and on the perfect cell, with the atoms held. Those are the states that were stable in r²SCAN or might become so, and the hybrid hasn't tested any other charge. The valence-band top is the perfect cell's highest level, moved by HSE06's own step from its k-point to the true top, and the gap of 1.0 eV is HSE06's by our DFT code. The step from the perfect cell's highest filled level to the valence-band top is 0.39 eV, by two HSE06 runs in our DFT code on r²SCAN+rVV10's structures: the perfect supercell at its one k-point, and the crystal's own cell on a k-mesh. Having only one k-point shifts that level, usually downwards through the exact exchange, and counting the step from it cancels that error.", "As the Fermi level rises through the gap, the defect's charge goes from +4 to +2, then +1, then 0. (+4/+2) lies 0.55 eV above the valence-band top and 0.48 eV below the conduction-band bottom. It takes more than one electron at once, but there the charge +3 lies 0.05 eV higher, so near that a negative U isn't shown. (+2/+1) is shallow: no deeper state of its electron was found, and a hydrogen-like model with a calculated band mass of 0.22 free-electron masses binds it by roughly 0.016 eV. (+1/0) is shallow: no deeper state of its electron was found, and a hydrogen-like model with a calculated band mass of 0.22 free-electron masses binds it by under 0.01 eV. No negative state was found to be stable in the gap.", "Counting from the valence-band top, the study from r²SCAN+rVV10's energies, in the same gap, has (+4/+2) at 0.42 eV; (+2/+1) shallow, about 0.016 eV from the conduction-band bottom by a hydrogen-like model; (+1/0) shallow, under 0.01 eV from the conduction-band bottom by a hydrogen-like model.", "At a charge of +2, it has 4 Se at 2.46 to 2.98 Å and 1 Si at 2.85 Å. At a charge of +4, it has 4 Se at 2.27 to 2.34 Å.", "No run was made at a negative charge, since the search stops where PBEsol shows no level of the defect's own for more electrons, so such a state isn't ruled out.", "The remaining notes are on the crystal's structure and ground state.", "At its size, the gap in r²SCAN+rVV10 is typically 20 to 40% too narrow, by our tests, and can be under half the real one."]}, "run_times": {"this_property": ["Our DFT code, r²SCAN single point, 2 runs (13 atoms): 17 s (5×5×5 k-mesh) and 18 s (3×3×3 k-mesh) on 4 vCPUs (Intel Xeon Platinum 8259CL).", "Our DFT code, r²SCAN single point with band energies, 2 runs (13 atoms, 4×4×4 k-mesh): 17 s (bands at 21 k-points) and 30 s (bands at 34 k-points) on 4 vCPUs.", "Our DFT code, HSE06 single point (13 atoms, 4×4×4 k-mesh): 64 s on 16 vCPUs (AMD EPYC).", "Our DFT code, r²SCAN single point with band energies (13 atoms, 4×4×4 k-mesh, bands at 4 k-points): 14 s on 4 vCPUs (AMD EPYC).", "Our DFT code, r²SCAN DFPT Γ-point phonons, permittivity and Born charges with their ground state (13 atoms, 4×4×4 k-mesh, 6×6×6 k-mesh for the density and further k-points of its own for the field's response): 80 s on 16 vCPUs (AMD EPYC).", "pydefect, finite-size charge corrections, 22 runs: 2 to 3 s each on 4 vCPUs, summing to 48 s.", "Our DFT code, HSE06 single point of the perfect supercell for the step to the valence-band top (52 atoms, 1 k-point): 60 s on 16 vCPUs (Intel Xeon).", "Our DFT code, HSE06 single point with band edges for the step to the valence-band top (13 atoms, 80 k-points): 2.1 min on 16 vCPUs (Intel Xeon).", "Its runs, timed or not, include those on the perfect crystal, and the semilocal search for the defect's structures."]}}